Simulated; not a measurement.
{"formula": "Y2Au6Zn", "space_group": "P-3m1", "property": "plasma frequency and Fermi velocity", "method": {"name": "r²SCAN", "program": "The DFT code and BoltzTraP2 26.3.1", "known_error": "In our tests on 28 metals, its plasma frequencies missed the measured ones by 13% in the median and were mostly too high, most of all in the magnets Fe and FeSn, at 1.7 and 2.6 times the measured."}, "notes": ["BoltzTraP2 interpolated the bands from 2650 irreducible k-points. The sums over the Fermi surface are at 300 K, without spin–orbit coupling. The plasma frequency is Drude's, unscreened. All electrons are taken to have one mean free path λ, which isn't calculated. Correlations that make electrons heavier are left out."], "structure": {"cell": {"a": 6.223, "c": 5.364}, "sites": [["Y", "2d", "1/3", "2/3", 0.1783], ["Au", "6i", 0.1816, 0.8184, 0.6931], ["Zn", "1a", 0, 0, 0]], "relaxed_in": "r²SCAN", "starting_structure": "a calculated one from the Alexandria database"}, "values": {"plasma_frequency_eV": 5.12, "rms_fermi_velocity_1e5_m_per_s": 7.41, "resistivity_times_mean_free_path_1e-16_ohm_m2": 14.7, "lowest_plasma_frequency_eV": 4.83, "highest_plasma_frequency_eV": 5.26, "resistivity_times_mean_free_path_along_best_axis_1e-16_ohm_m2": 14.2, "resistivity_times_mean_free_path_along_worst_axis_1e-16_ohm_m2": 15.9}, "ground_state": {"method": "r²SCAN", "program": "dft", "energy_above_hull_meV_per_atom": 67, "magnetic_order": "none"}, "notes_on_the_results": {"notes": ["The plasma frequency is 5.26 eV in the ab plane and 4.83 along c, with a root mean square of 5.12. On their own k-mesh, these sums have 0.36 states per eV and atom at the Fermi level.", "The resistivity times λ is 14.2 × 10⁻¹⁶ Ω m² in the ab plane and 15.9 along c, with a harmonic mean of 14.7."]}, "run_times": {"this_property": ["r²SCAN single point with band energies (9 atoms, 384 k-points, bands at 62 k-points): 31 s on 4 vCPUs (Intel Xeon).", "r²SCAN single point with band energies, 10 runs (9 atoms, 384 k-points): from 6 s (bands at 142 k-points) to 31 s (bands at 884 k-points) on 16 vCPUs, summing to 2.8 min.", "BoltzTraP2, band interpolation and Boltzmann transport, 5 runs (9 atoms, 5 bands): from 8 s (62 irreducible k-points) to 46 s (2,650 irreducible k-points) on 4 vCPUs, summing to 89 s.", "Together these used 53 vCPU-minutes."]}}